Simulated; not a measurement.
{"formula": "LaS2", "space_group": "Pnma", "property": "point defect", "of": {"defect": "As on S's site", "site": ["S", "4c", 0.3939, 0.25, 0.1432]}, "method": {"name": "DD-RSH-CAM supercell at one k-point, with the atoms held where r²SCAN left them after a search in PBEsol, and corrected for its size", "program": "VASP 6.6.1, with our DFT code for the band gap and the permittivities, and pydefect 0.10.1 for the correction", "known_error": "Four deep acceptors' levels were 0.4 to 1.2 eV deeper than measured."}, "notes": ["VASP then ran DD-RSH-CAM on four of the defect's structures and on the perfect cell, with the atoms held. Those are the states that were stable in r²SCAN or might become so, and the hybrid hasn't tested any other charge. The valence-band top is the perfect cell's highest level, moved by r²SCAN's step from its k-point to the true top, and the gap of 1.4 eV is DD-RSH-CAM's by our DFT code. DD-RSH-CAM's share of exact exchange falls from 100% at short range to 13% at long range, which is the inverse of the crystal's electronic permittivity, and is half way between at 0.4 Å.", "Only the nearest neighbours are listed, so longer bonds may be left out."], "caution": "Some of these results are doubtful; see the notes after them.", "values": {"host_band_gap_eV": 1.42, "stable_charges": [1, -1], "further_charges_may_be_stable": true, "transition_levels": [{"charges": "+1/-1", "above_valence_band_eV": 0.59, "below_conduction_band_eV": 0.83}]}, "structure": {"cell": {"a": 8.185, "b": 16.42, "c": 4.165}, "sites": [["La", "8d", 0.1301, 0.1116, 0.2161], ["S", "4c", 0.0995, 0.25, 0.6591], ["S", "4c", 0.3939, 0.25, 0.1432], ["S", "8d", 0.1255, 0.5672, 0.2378]], "relaxed_in": "r²SCAN", "starting_structure": "a calculated one from the Materials Project"}, "ground_state": {"method": "r²SCAN", "program": "our DFT code", "energy_above_hull_meV_per_atom": 0, "magnetic_order": "none"}, "notes_on_the_results": {"notes": ["Charges from +3 to −1 were calculated, in a supercell of 96 atoms whose images lie 11.7 Å apart. There, at one mean-value k-point, away from Γ, VASP relaxed 16 defect structures with PBEsol, and then, with r²SCAN, the best at each charge that the defect held. A relaxation stops, often at its first step in the second functional, once it is predicted to gain under 4 meV more in the first or 8 meV in the second, and that gain is counted. One that runs out of steps may have up to 50 meV left. The size correction (after Kumagai and Oba) uses a static permittivity of 16.3 to 19.6 by axis. Of three sites it is on the one that is lowest at a charge of −1, by 0.08 and 1.98 eV in PBEsol. Its other charges were started only there, and on another site its levels may differ.", "As the Fermi level rises through the gap, the defect's charge goes from +1 to −1. (+1/−1) lies 0.59 eV above the valence-band top and 0.83 eV below the conduction-band bottom. It takes more than one electron at once, but there the charge 0 lies 0.09 eV higher, so near that a negative U isn't shown.", "Counting from the valence-band top, the study from r²SCAN's energies, in HSE06's gap of 1.3 eV, has (+1/−1) at 0.38 eV. That puts (+1/−1) 0.92 eV below HSE06's conduction-band bottom.", "At a charge of −1, it has 2 S at 2.29 Å, where S had 1 S at 2.10 Å, and one S atom has moved 0.8 Å towards the defect's site. At a charge of +1, it has 2 S at 2.24 to 2.48 Å, where S had 1 S at 2.10 Å, and lies 0.4 Å off the site.", "Much of the conduction-band bottom lies on La, whose 4f levels r²SCAN misplaces, so the defect's levels are less sure than usual.", "The remaining notes are on the crystal's structure and ground state.", "The crystal's relaxation began in space group Pna2_1 with 24 atoms in the primitive cell, and ended within 0.03 Å of the higher symmetry of space group Pnma.", "At its size, the gap in r²SCAN is typically 20 to 40% too narrow, by our tests, and can be under half the real one."]}, "run_times": {"this_property": ["Our DFT code, r²SCAN DFPT permittivity and Born charges with their ground state (24 atoms, 40 k-points, further k-points of its own for the field's response): 85 s on 16 vCPUs (AMD EPYC).", "Our DFT code, RPA@r²SCAN dielectric matrix at one q-point with its ground state (24 atoms, 2 k-points, 2,335 empty bands, 100 eV screening cutoff): 2.1 min on 16 vCPUs (AMD EPYC).", "Our DFT code, DD-RSH-CAM single point (24 atoms, 30 k-points): 2.5 min on 32 vCPUs (AMD EPYC).", "Our DFT code, DD-RSH-CAM's screened stand-in single point with band energies (24 atoms, 30 k-points, bands at 1 k-point): 2.9 min on 32 vCPUs (AMD EPYC).", "Our DFT code, r²SCAN single point (24 atoms, 16 k-points): 20 s on 4 vCPUs (AMD EPYC).", "Our DFT code, HSE06 single point with band energies (24 atoms, 30 k-points, bands at 1 k-point): 3.4 min on 32 vCPUs (AMD EPYC).", "Our DFT code, r²SCAN single point with band energies (24 atoms, 32 k-points, bands at 4 k-points): 36 s on 4 vCPUs (AMD EPYC).", "Our DFT code, r²SCAN DFPT Γ-point phonons, permittivity and Born charges with their ground state (24 atoms, 40 k-points, further k-points of its own for the field's response): 2.6 min on 16 vCPUs (AMD EPYC).", "pydefect, finite-size charge corrections, 37 runs: 2 to 6 s each on 4 vCPUs (AMD EPYC), summing to 1.8 min.", "Its runs, timed or not, include those on the perfect crystal, and the semilocal search for the defect's structures."]}}